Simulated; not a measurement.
{"formula": "NiB4", "space_group": "Cm", "property": "electric field gradients and quadrupole couplings", "method": {"name": "r²SCAN", "program": "our DFT code", "known_error": "In our tests on 74 crystals, 83 quadrupole couplings of various elements lay typically 10% from the measured ones, and within 25% four times in five, though small ones can be far off."}, "notes": ["The gradients are for atoms at rest. Vzz is the tensor's principal value of largest size. A coupling is the size of eQVzz/h, for the isotope's tabulated quadrupole moment Q (Stone, IAEA, INDC(NDS)-0833, 2021). A site's number counts its element's sites in the structure's order.", "The gradient at Ni is less sure than the known error says. In our repeats of gradients over 0.3 × 10²¹ V/m² that passed our other checks, our DFT code's and VASP's sizes differed by over a quarter at 17 of 48 sites of Ni and 12 of 44 of Ir, against 4% of all others."], "caution": "Some of these results are doubtful; see the notes after them.", "values": {"sites": {"Ni": {"Vzz_1e21_V_per_m2": 5.5, "asymmetry": 0.72, "isotope": "61Ni", "quadrupole_coupling_size_MHz": 21.5, "highest_NQR_line_MHz": 11.7}, "B1": {"Vzz_1e21_V_per_m2": -0.9, "asymmetry": 0.12, "Vzz_axis": "at 25° to its shortest bond (to B)", "isotope": "11B", "quadrupole_coupling_size_MHz": 0.884, "highest_NQR_line_MHz": 0.443}, "B2": {"Vzz_1e21_V_per_m2": -0.99, "asymmetry": 0.39, "Vzz_axis": "at 27° to its shortest bond (to B)", "isotope": "11B", "quadrupole_coupling_size_MHz": 0.971, "highest_NQR_line_MHz": 0.497}, "B3": {"Vzz_1e21_V_per_m2": -0.7, "asymmetry": 0.35, "Vzz_axis": "at 46° to its shortest bond (to B)", "isotope": "11B", "quadrupole_coupling_size_MHz": 0.688, "highest_NQR_line_MHz": 0.351}, "B4": {"Vzz_1e21_V_per_m2": -0.76, "asymmetry": 0.56, "Vzz_axis": "at 36° to its shortest bond (to B)", "isotope": "11B", "quadrupole_coupling_size_MHz": 0.749, "highest_NQR_line_MHz": 0.394}}}, "structure": {"cell": {"a": 5.785, "b": 2.817, "c": 4.697, "beta": 99.72}, "sites": [["Ni", "2a", 0, 0, 0], ["B", "2a", 0.1933, 0, 0.3887], ["B", "2a", 0.3874, 0, 0.6838], ["B", "2a", 0.4915, 0, 0.3318], ["B", "2a", 0.6876, 0, 0.6556]], "relaxed_in": "r²SCAN", "starting_structure": "a calculated one from the Alexandria database"}, "ground_state": {"method": "r²SCAN", "program": "our DFT code", "energy_above_hull_meV_per_atom": 112, "magnetic_order": "none"}, "notes_on_the_results": {"notes": ["By Löwdin's projections, B1's p orbital along the axis of Vzz holds 0.91 electrons, and the two across it 0.77 each on average; B2's p orbital along the axis of Vzz holds 0.93 electrons, and the two across it 0.80 each on average; B4's p orbital along the axis of Vzz holds 0.89 electrons, and the two across it 0.79 each on average. These counts move charge from anions to cations, so they compare only between sites with like neighbours, and to about 0.03 electron. In our tests an imbalance of under 0.2 electron followed the gradient poorly.", "At Ni, a coarser mesh of k-points may change the gradient by up to a quarter, or by 0.04 × 10²¹ V/m² where it is small."]}, "run_times": {"this_property": ["Our DFT code, r²SCAN single point with electric field gradients, 2 runs (5 atoms): 11 s (5,082 k-points) and 25 s (10,800 k-points) on 16 vCPUs (AMD EPYC).", "Our DFT code, r²SCAN single point (5 atoms, 2,400 k-points): 39 s on 4 vCPUs (AMD EPYC).", "Together these used 12 vCPU-minutes."]}}